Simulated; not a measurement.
{"formula": "Ca2Ag3AuAl4", "space_group": "P-4m2", "property": "electric field gradients and quadrupole couplings", "method": {"name": "r²SCAN", "program": "dft", "known_error": "These runs use's own PAW data, which differ from the ground state's."}, "notes": ["The gradients are for atoms at rest. Vzz is the tensor's principal value of largest size. A coupling is the size of eQVzz/h, for the isotope's tabulated quadrupole moment Q (Stone, IAEA, INDC(NDS)-0833, 2021). A site's number counts its element's sites in the structure's order.", "Spin–orbit coupling is left out, which can move the gradients at and beside Au. In our tests it moved some heavy elements' by next to nothing, and Bi's in Bi₂Se₃ by over half."], "caution": "Some of these results are doubtful; see the notes after them.", "structure": {"cell": {"a": 4.367, "c": 10.788}, "sites": [["Ca", "2g", 0, 0.5, 0.249], ["Ag", "1a", 0, 0, 0], ["Ag", "2g", 0, 0.5, 0.6373], ["Au", "1b", 0.5, 0.5, 0], ["Al", "1c", 0.5, 0.5, 0.5], ["Al", "1d", 0, 0, 0.5], ["Al", "2g", 0, 0.5, 0.8735]], "relaxed_in": "r²SCAN", "starting_structure": "a calculated one from the Alexandria database"}, "values": {"sites": {"Ca": {"Vzz_1e21_V_per_m2": 0.75, "asymmetry": 0.03, "isotope": "43Ca", "quadrupole_coupling_size_MHz": 0.743, "highest_NQR_line_MHz": 0.159}, "Ag1": {"Vzz_1e21_V_per_m2": 2.15, "asymmetry": 0.0}, "Ag2": {"Vzz_1e21_V_per_m2": null}, "Au": {"Vzz_1e21_V_per_m2": 2.22, "asymmetry": 0.0, "Vzz_axis": "along c", "isotope": "197Au", "quadrupole_coupling_size_MHz": 29.4, "highest_NQR_line_MHz": 14.7}, "Al1": {"Vzz_1e21_V_per_m2": -0.82, "asymmetry": 0.0, "isotope": "27Al", "quadrupole_coupling_size_MHz": 2.9, "highest_NQR_line_MHz": 0.87}, "Al2": {"Vzz_1e21_V_per_m2": -0.72, "asymmetry": 0.0, "isotope": "27Al", "quadrupole_coupling_size_MHz": 2.55, "highest_NQR_line_MHz": 0.764}, "Al3": {"Vzz_1e21_V_per_m2": 0.43, "asymmetry": 0.17, "isotope": "27Al", "quadrupole_coupling_size_MHz": 1.54, "highest_NQR_line_MHz": 0.458}}}, "ground_state": {"method": "r²SCAN", "program": "dft", "energy_above_hull_meV_per_atom": 71, "magnetic_order": "none"}, "notes_on_the_results": {"notes": ["In 10²¹ V/m², Vzz comes out as −0.1 (asymmetry 0.57) at Ag2. That isn't given as a value, since it changes much with the k-points.", "At Au, a coarser mesh of k-points changes the gradient by 8%.", "By Löwdin's projections in the DFT code, Au's d orbitals hold 9.60 electrons, and dxy + dx²−y² − (dxz + dyz)/2 − dz² is −0.01, with z along the axis of Vzz. These counts move charge from anions to cations, so they compare only between sites with like neighbours, and to about 0.03 electron. A positive imbalance makes Vzz more positive, but uneven p orbitals, which aren't counted, often outweigh it.", "The gradient at Au is less sure than the known error says. Those of linear gold(I) were 11 to 38% too small, and those of square-planar gold(III) up to 1.9 mm/s off, most of all where the measured one is near zero.", "At Ca, Ag1, Al1, Al2 and Al3, a coarser mesh of k-points may change the gradient by up to a quarter, or by 0.04 × 10²¹ V/m² where it is small."]}, "run_times": {"this_property": ["r²SCAN single point with electric field gradients (10 atoms, 1,960 k-points): 91 s on 4 vCPUs (Intel Xeon).", "r²SCAN single point with electric field gradients on a coarser k-mesh as a check (10 atoms, 968 k-points): 28 s on 4 vCPUs (Intel Xeon).", "r²SCAN single point (10 atoms, 432 k-points): 38 s on 4 vCPUs (AMD EPYC).", "Together these used 10 vCPU-minutes."]}}